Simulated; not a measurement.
{"material": "amorphous Hf₀.₈Sn₀.₂O₂ on 4H-SiC", "family": "amorphous insulators on GaN and silicon carbide", "design": {"channel": "4H-SiC", "host": "Hf", "guest": "Sn", "share": 0.2, "nitrogen": 0}, "what": "one periodic stack of amorphous Hf₀.₈Sn₀.₂O₂ and 4H-SiC(0001), with two interfaces", "formula": "Hf24Sn6C120H24O72Si120", "method": "Quenched from the melt with the learned potential PET-MAD, and partly relaxed in r²SCAN with the channel's inner planes held. The barriers use this stack's line-up, HSE06 edges for the channel, and dielectric-dependent PBE0 edges for the vibrating glass. The channel is two mirrored halves, whose backs are capped with hydrogen and face each other across a gap.", "check_against_measurements": {"summary": "Barriers for holes were compared with 18 photoemission values from three groups, mostly of simple oxides on GaN. A change of insulator within one group's values was 0.63 eV off, against 1.03 eV for predicting no change, but among the metal oxides alone it was hardly better than predicting no change. Barriers for electrons failed the same check (1.6 eV off, no better than no change), and oxynitrides, the interface's own dipole and the other properties are unchecked.", "properties": {"barrier for holes": {"bar": "missed, with an error in a change of 0.63 eV, where 0.5 was allowed and predicting no change gives 1.03", "least_change_taken_as_resolved": "0.65 eV"}}, "failed": {"barrier for electrons": "an error in a change of 1.63 eV, against a bar of 0.50 and 1.60 for predicting no change"}}, "known_limit": "Against 12 measured cases on GaN and SiC, ten of this method's conduction edges were within about 0.8 eV, as often high as low. MgO's was about 3 eV too low, and that of an oxide of Al and Ti 1.5 eV too high. So a change in the barrier for electrons between insulators was no better than predicting none.", "caveats": ["By our own rule, a cell is partly crystallised if its cations' strongest Bragg peak is over half a perfect crystal's. Glassy ones have 0.15 to 0.4 of it, and some lie between.", "The hybrid's gaps of these glasses can miss those of real films by about 2 eV either way. Silica's is 9.9 eV against a measured 8.9 (Afanas'ev and Stesmans, 2000), and MgO's barriers on GaN are 2.3 eV for holes and 0.1 for electrons, against a measured 1.2 and 2.8 (Supardan and colleagues, 2019)."], "against_photoemission": "This very pair wasn't compared. In the check's HfO₂ on 4H-SiC, the insulator's conduction edge over the channel's valence edge is 0.23 eV above one group's measured value, and the barrier for holes is 0.57 eV above one group's measured value. This design may miss by another amount.", "quench_ps": 13.8, "partly_crystallised": false, "strongest_bragg_peak_of_the_cations": 0.262, "barriers_ev": {"electrons": -0.18, "holes": 2.296}, "r2scan_gap_at_one_k_point_ev": 2.237, "largest_force_left_ev_angstrom": 0.232, "structure_from_learned_potential": {"lattice_angstrom": [[9.228, 5.328, 0.0], [-9.228, 5.328, 0.0], [0.0, 0.0, 43.574]], "sites_fractional": [["Si", 0.9931, 0.502, 0.6268], ["Si", 0.1653, 0.8387, 0.6291], ["Si", 0.0036, 0.0086, 0.6319], ["Si", 0.1632, 0.3396, 0.6298], ["Si", 0.3285, 0.6672, 0.6291], ["Si", 0.3332, 0.1703, 0.629], ["Si", 0.4964, 0.5017, 0.6288], ["Si", 0.6647, 0.8343, 0.6305], ["Si", 0.4999, 0.0016, 0.6292], ["Si", 0.6616, 0.3323, 0.6282], ["Si", 0.8282, 0.6673, 0.6297], ["Si", 0.8294, 0.1664, 0.6305], ["C", 0.1637, 0.6693, 0.6144], ["C", 0.3337, 0.0025, 0.6145], ["C", 0.1665, 0.1727, 0.6151], ["C", 0.3306, 0.5031, 0.6145], ["C", 0.4975, 0.8332, 0.6153], ["C", 0.498, 0.3359, 0.6142], ["C", 0.6644, 0.6692, 0.6147], ["C", 0.8327, 0.0011, 0.6161], ["C", 0.6645, 0.1666, 0.6146], ["C", 0.8279, 0.5017, 0.6137], ["C", 0.9972, 0.8365, 0.6162], ["C", 0.9944, 0.3338, 0.6146], ["Si", 0.1665, 0.6674, 0.5711], ["Si", 0.3336, 0.0004, 0.5713], ["Si", 0.1664, 0.1677, 0.5718], ["Si", 0.3328, 0.5005, 0.5713], ["Si", 0.4996, 0.833, 0.5716], ["Si", 0.4995, 0.3337, 0.5712], ["Si", 0.6665, 0.6675, 0.5715], ["Si", 0.8335, 0.0001, 0.5722], ["Si", 0.6663, 0.1663, 0.5713], ["Si", 0.8322, 0.5004, 0.5709], ["Si", 0.9993, 0.8342, 0.5721], ["Si", 0.9987, 0.3327, 0.5714], ["C", 0.1667, 0.5, 0.5568], ["C", 0.3333, 0.8333, 0.5568], ["C", 0.1667, 1.0, 0.5568], ["C", 0.3333, 0.3333, 0.5568], ["C", 0.5, 0.6667, 0.5568], ["C", 0.5, 0.1667, 0.5568], ["C", 0.6667, 0.5, 0.5568], ["C", 0.8333, 0.8333, 0.5568], ["C", 0.6667, 1.0, 0.5568], ["C", 0.8333, 0.3333, 0.5568], ["C", 0.0, 0.6667, 0.5568], ["C", 0.0, 0.1667, 0.5568], ["Si", 0.1667, 0.5, 0.5133], ["Si", 0.3333, 0.8333, 0.5133], ["Si", 0.1667, 1.0, 0.5133], ["Si", 0.3333, 0.3333, 0.5133], ["Si", 0.5, 0.6667, 0.5133], ["Si", 0.5, 0.1667, 0.5133], ["Si", 0.6667, 0.5, 0.5133], ["Si", 0.8333, 0.8333, 0.5133], ["Si", 0.6667, 1.0, 0.5133], ["Si", 0.8333, 0.3333, 0.5133], ["Si", 0.0, 0.6667, 0.5133], ["Si", 0.0, 0.1667, 0.5133], ["C", 0.1667, 0.6667, 0.4989], ["C", 0.3333, 0.0, 0.4989], ["C", 0.1667, 0.1667, 0.4989], ["C", 0.3333, 0.5, 0.4989], ["C", 0.5, 0.8333, 0.4989], ["C", 0.5, 0.3333, 0.4989], ["C", 0.6667, 0.6667, 0.4989], ["C", 0.8333, 0.0, 0.4989], ["C", 0.6667, 0.1667, 0.4989], ["C", 0.8333, 0.5, 0.4989], ["C", 0.0, 0.8333, 0.4989], ["C", 0.0, 0.3333, 0.4989], ["Si", 0.1667, 0.6667, 0.4555], ["Si", 0.3333, 0.0, 0.4555], ["Si", 0.1667, 0.1667, 0.4555], ["Si", 0.3333, 0.5, 0.4555], ["Si", 0.5, 0.8333, 0.4555], ["Si", 0.5, 0.3333, 0.4555], ["Si", 0.6667, 0.6667, 0.4555], ["Si", 0.8333, 0.0, 0.4555], ["Si", 0.6667, 0.1667, 0.4555], ["Si", 0.8333, 0.5, 0.4555], ["Si", 0.0, 0.8333, 0.4555], ["Si", 0.0, 0.3333, 0.4555], ["C", 1.0, 0.5, 0.4412], ["C", 0.1667, 0.8333, 0.4412], ["C", 0.0, 0.0, 0.4412], ["C", 0.1667, 0.3333, 0.4412], ["C", 0.3333, 0.6667, 0.4412], ["C", 0.3333, 0.1667, 0.4412], ["C", 0.5, 0.5, 0.4412], ["C", 0.6667, 0.8333, 0.4412], ["C", 0.5, 1.0, 0.4412], ["C", 0.6667, 0.3333, 0.4412], ["C", 0.8333, 0.6667, 0.4412], ["C", 0.8333, 0.1667, 0.4412], ["Si", 1.0, 0.5, 0.3978], ["Si", 0.1667, 0.8333, 0.3978], ["Si", 0.0, 0.0, 0.3978], ["Si", 0.1667, 0.3333, 0.3978], ["Si", 0.3333, 0.6667, 0.3978], ["Si", 0.3333, 0.1667, 0.3978], ["Si", 0.5, 0.5, 0.3978], ["Si", 0.6667, 0.8333, 0.3978], ["Si", 0.5, 1.0, 0.3978], ["Si", 0.6667, 0.3333, 0.3978], ["Si", 0.8333, 0.6667, 0.3978], ["Si", 0.8333, 0.1667, 0.3978], ["C", 0.1667, 0.6667, 0.3833], ["C", 0.3333, 0.0, 0.3833], ["C", 0.1667, 0.1667, 0.3833], ["C", 0.3333, 0.5, 0.3833], ["C", 0.5, 0.8333, 0.3833], ["C", 0.5, 0.3333, 0.3833], ["C", 0.6667, 0.6667, 0.3833], ["C", 0.8333, 0.0, 0.3833], ["C", 0.6667, 0.1667, 0.3833], ["C", 0.8333, 0.5, 0.3833], ["C", 0.0, 0.8333, 0.3833], ["C", 0.0, 0.3333, 0.3833], ["H", 0.1667, 0.6667, 0.3587], ["H", 0.3333, 0.0, 0.3587], ["H", 0.1667, 0.1667, 0.3587], ["H", 0.3333, 0.5, 0.3587], ["H", 0.5, 0.8333, 0.3587], ["H", 0.5, 0.3333, 0.3587], ["H", 0.6667, 0.6667, 0.3587], ["H", 0.8333, 0.0, 0.3587], ["H", 0.6667, 0.1667, 0.3587], ["H", 0.8333, 0.5, 0.3587], ["H", 0.0, 0.8333, 0.3587], ["H", 0.0, 0.3333, 0.3587], ["Si", 0.0055, 0.5043, 0.9999], ["Si", 0.169, 0.8333, 0.9982], ["Si", 0.0034, 0.0022, 0.9995], ["Si", 0.1652, 0.3331, 0.9996], ["Si", 0.3375, 0.6719, 0.9989], ["Si", 0.3361, 0.1713, 0.9996], ["Si", 0.5009, 0.5007, 0.9987], ["Si", 0.6692, 0.836, 0.9997], ["Si", 0.5016, 0.0027, 0.0003], ["Si", 0.6676, 0.335, 0.9995], ["Si", 0.833, 0.669, 0.9989], ["Si", 0.834, 0.1697, 0.0006], ["C", 0.17, 0.6691, 0.0148], ["C", 0.3334, 0.0025, 0.0138], ["C", 0.1686, 0.1688, 0.0146], ["C", 0.3334, 0.5014, 0.0133], ["C", 0.5029, 0.8359, 0.0149], ["C", 0.5015, 0.3353, 0.0149], ["C", 0.6664, 0.6682, 0.0144], ["C", 0.836, 0.0023, 0.0143], ["C", 0.6677, 0.1692, 0.015], ["C", 0.8361, 0.5025, 0.0137], ["C", 0.002, 0.8347, 0.0138], ["C", 0.0016, 0.3361, 0.0151], ["Si", 0.1673, 0.6671, 0.0574], ["Si", 0.333, 0.0003, 0.0571], ["Si", 0.1671, 0.167, 0.0575], ["Si", 0.3333, 0.5003, 0.0569], ["Si", 0.5005, 0.8334, 0.0575], ["Si", 0.5002, 0.3336, 0.0575], ["Si", 0.6664, 0.6668, 0.0573], ["Si", 0.8337, 0.0001, 0.0574], ["Si", 0.6667, 0.1672, 0.0577], ["Si", 0.8339, 0.5005, 0.0571], ["Si", 0.0005, 0.8334, 0.057], ["Si", 0.0005, 0.3341, 0.0578], ["C", 0.1667, 0.5, 0.0721], ["C", 0.3333, 0.8333, 0.0721], ["C", 0.1667, 1.0, 0.0721], ["C", 0.3333, 0.3333, 0.0721], ["C", 0.5, 0.6667, 0.0721], ["C", 0.5, 0.1667, 0.0721], ["C", 0.6667, 0.5, 0.0721], ["C", 0.8333, 0.8333, 0.0721], ["C", 0.6667, 1.0, 0.0721], ["C", 0.8333, 0.3333, 0.0721], ["C", 0.0, 0.6667, 0.0721], ["C", 0.0, 0.1667, 0.0721], ["Si", 0.1667, 0.5, 0.1156], ["Si", 0.3333, 0.8333, 0.1156], ["Si", 0.1667, 1.0, 0.1156], ["Si", 0.3333, 0.3333, 0.1156], ["Si", 0.5, 0.6667, 0.1156], ["Si", 0.5, 0.1667, 0.1156], ["Si", 0.6667, 0.5, 0.1156], ["Si", 0.8333, 0.8333, 0.1156], ["Si", 0.6667, 1.0, 0.1156], ["Si", 0.8333, 0.3333, 0.1156], ["Si", 0.0, 0.6667, 0.1156], ["Si", 0.0, 0.1667, 0.1156], ["C", 0.1667, 0.6667, 0.13], ["C", 0.3333, 0.0, 0.13], ["C", 0.1667, 0.1667, 0.13], ["C", 0.3333, 0.5, 0.13], ["C", 0.5, 0.8333, 0.13], ["C", 0.5, 0.3333, 0.13], ["C", 0.6667, 0.6667, 0.13], ["C", 0.8333, 0.0, 0.13], ["C", 0.6667, 0.1667, 0.13], ["C", 0.8333, 0.5, 0.13], ["C", 0.0, 0.8333, 0.13], ["C", 0.0, 0.3333, 0.13], ["Si", 0.1667, 0.6667, 0.1734], ["Si", 0.3333, 0.0, 0.1734], ["Si", 0.1667, 0.1667, 0.1734], ["Si", 0.3333, 0.5, 0.1734], ["Si", 0.5, 0.8333, 0.1734], ["Si", 0.5, 0.3333, 0.1734], ["Si", 0.6667, 0.6667, 0.1734], ["Si", 0.8333, 0.0, 0.1734], ["Si", 0.6667, 0.1667, 0.1734], ["Si", 0.8333, 0.5, 0.1734], ["Si", 0.0, 0.8333, 0.1734], ["Si", 0.0, 0.3333, 0.1734], ["C", 1.0, 0.5, 0.1877], ["C", 0.1667, 0.8333, 0.1877], ["C", 0.0, 0.0, 0.1877], ["C", 0.1667, 0.3333, 0.1877], ["C", 0.3333, 0.6667, 0.1877], ["C", 0.3333, 0.1667, 0.1877], ["C", 0.5, 0.5, 0.1877], ["C", 0.6667, 0.8333, 0.1877], ["C", 0.5, 1.0, 0.1877], ["C", 0.6667, 0.3333, 0.1877], ["C", 0.8333, 0.6667, 0.1877], ["C", 0.8333, 0.1667, 0.1877], ["Si", 1.0, 0.5, 0.2311], ["Si", 0.1667, 0.8333, 0.2311], ["Si", 0.0, 0.0, 0.2311], ["Si", 0.1667, 0.3333, 0.2311], ["Si", 0.3333, 0.6667, 0.2311], ["Si", 0.3333, 0.1667, 0.2311], ["Si", 0.5, 0.5, 0.2311], ["Si", 0.6667, 0.8333, 0.2311], ["Si", 0.5, 1.0, 0.2311], ["Si", 0.6667, 0.3333, 0.2311], ["Si", 0.8333, 0.6667, 0.2311], ["Si", 0.8333, 0.1667, 0.2311], ["C", 0.1667, 0.6667, 0.2456], ["C", 0.3333, 0.0, 0.2456], ["C", 0.1667, 0.1667, 0.2456], ["C", 0.3333, 0.5, 0.2456], ["C", 0.5, 0.8333, 0.2456], ["C", 0.5, 0.3333, 0.2456], ["C", 0.6667, 0.6667, 0.2456], ["C", 0.8333, 0.0, 0.2456], ["C", 0.6667, 0.1667, 0.2456], ["C", 0.8333, 0.5, 0.2456], ["C", 0.0, 0.8333, 0.2456], ["C", 0.0, 0.3333, 0.2456], ["H", 0.1667, 0.6667, 0.2702], ["H", 0.3333, 0.0, 0.2702], ["H", 0.1667, 0.1667, 0.2702], ["H", 0.3333, 0.5, 0.2702], ["H", 0.5, 0.8333, 0.2702], ["H", 0.5, 0.3333, 0.2702], ["H", 0.6667, 0.6667, 0.2702], ["H", 0.8333, 0.0, 0.2702], ["H", 0.6667, 0.1667, 0.2702], ["H", 0.8333, 0.5, 0.2702], ["H", 0.0, 0.8333, 0.2702], ["H", 0.0, 0.3333, 0.2702], ["Sn", 0.3293, 0.8464, 0.692], ["O", 0.6931, 0.541, 0.7203], ["Hf", 0.19, 0.1025, 0.8061], ["O", 0.3244, 0.3155, 0.905], ["O", 0.8564, 0.3594, 0.899], ["O", 0.7226, 0.8405, 0.7853], ["Hf", 0.3006, 0.8438, 0.8186], ["O", 0.346, 0.6884, 0.962], ["O", 0.6616, 0.329, 0.6655], ["O", 0.6442, 0.1542, 0.726], ["Hf", 0.1093, 0.8014, 0.753], ["Sn", 0.1667, 0.1605, 0.9352], ["O", 0.8748, 0.7446, 0.8615], ["O", 0.8385, 0.1839, 0.9638], ["Hf", 0.4719, 0.0564, 0.7529], ["Hf", 0.7948, 0.4765, 0.6932], ["O", 0.1751, 0.8526, 0.6666], ["O", 0.0351, 0.677, 0.905], ["O", 0.9225, 0.4319, 0.7202], ["Sn", 0.9362, 0.3062, 0.7534], ["O", 0.843, 0.0224, 0.8606], ["Hf", 0.8654, 0.5589, 0.8819], ["O", 0.1565, 0.0279, 0.8999], ["Hf", 0.6935, 0.0216, 0.7018], ["O", 0.0229, 0.5056, 0.9622], ["O", 0.5065, 0.9921, 0.6674], ["Hf", 0.6706, 0.3353, 0.8136], ["O", 0.696, 0.5295, 0.9069], ["O", 0.4723, 0.8684, 0.8405], ["O", 0.1719, 0.6919, 0.7196], ["Hf", 0.8035, 0.7417, 0.8157], ["O", 0.305, 0.9865, 0.7212], ["O", 0.3244, 0.3158, 0.7947], ["O", 0.281, 0.2462, 0.7291], ["O", 0.9238, 0.771, 0.774], ["O", 0.124, 0.375, 0.7275], ["O", 0.2459, 0.9693, 0.7801], ["O", 0.4929, 0.1978, 0.9051], ["O", 0.5884, 0.7471, 0.9068], ["O", 0.6742, 0.844, 0.9621], ["Hf", 0.1251, 0.4993, 0.6944], ["O", 0.6882, 0.0592, 0.9062], ["O", 0.309, 0.6667, 0.6678], ["O", 0.8102, 0.6497, 0.6675], ["O", 0.1567, 0.3671, 0.6662], ["O", 0.8152, 0.1536, 0.6678], ["Hf", 0.3548, 0.1662, 0.8736], ["O", 0.1587, 0.4895, 0.9105], ["O", 0.001, 0.9362, 0.8234], ["O", 0.5284, 0.2078, 0.7829], ["O", 0.0327, 0.914, 0.7254], ["O", 0.6153, 0.6933, 0.839], ["O", 0.9813, 0.5088, 0.6647], ["Hf", 0.8962, 0.9388, 0.7537], ["Sn", 0.8006, 0.1791, 0.8706], ["O", 0.1102, 0.4008, 0.7835], ["O", 0.1448, 0.3149, 0.9621], ["O", 0.6665, 0.5297, 0.8034], ["Hf", 0.2859, 0.4018, 0.7558], ["O", 0.5069, 0.0024, 0.9637], ["O", 0.1836, 0.6612, 0.8422], ["Hf", 0.5419, 0.3688, 0.9319], ["O", 0.4428, 0.5862, 0.7292], ["Hf", 0.9682, 0.3309, 0.9337], ["Sn", 0.7965, 0.7785, 0.927], ["O", 0.7036, 0.8376, 0.726], ["O", 0.0275, 0.0309, 0.6687], ["O", 0.1754, 0.1855, 0.851], ["O", 0.856, 0.1053, 0.7363], ["O", 0.3754, 0.8023, 0.9041], ["Hf", 0.1781, 0.3657, 0.8776], ["O", 0.6597, 0.3356, 0.9626], ["O", 0.4954, 0.3314, 0.844], ["O", 0.0113, 0.3405, 0.8505], ["O", 0.8666, 0.5011, 0.8372], ["O", 0.8232, 0.6682, 0.9624], ["O", 0.0264, 0.202, 0.9076], ["O", 0.0117, 0.0065, 0.9622], ["Hf", 0.5567, 0.9024, 0.9316], ["O", 0.3375, 0.187, 0.9618], ["O", 0.1735, 0.8189, 0.9616], ["O", 0.0543, 0.1057, 0.7754], ["Hf", 0.1963, 0.6893, 0.9301], ["O", 0.4951, 0.5098, 0.6658], ["O", 0.2876, 0.0097, 0.8396], ["Hf", 0.5315, 0.7667, 0.7608], ["Hf", 0.0413, 0.498, 0.8164], ["O", 0.127, 0.6838, 0.7871], ["O", 0.4874, 0.8742, 0.7225], ["Hf", 0.4719, 0.4889, 0.8218], ["O", 0.5007, 0.4913, 0.9619], ["O", 0.4486, 0.8876, 0.7797], ["O", 0.8457, 0.3592, 0.7876], ["O", 0.3369, 0.1686, 0.6659], ["O", 0.6694, 0.1966, 0.8428], ["O", 0.3554, 0.5239, 0.8565], ["Hf", 0.6117, 0.6454, 0.6985], ["Hf", 0.1947, 0.0863, 0.6996], ["O", 0.4188, 0.5881, 0.7864], ["Sn", 0.4887, 0.7383, 0.8684], ["Hf", 0.9887, 0.9706, 0.8685], ["O", 0.6589, 0.8306, 0.6685]]}, "structure_after_r2scan": {"lattice_angstrom": [[9.228, 5.328, 0.0], [-9.228, 5.328, 0.0], [0.0, 0.0, 43.574]], "sites_fractional": [["Si", 0.9935, 0.5011, 0.6268], ["Si", 0.1652, 0.8379, 0.629], ["Si", 0.0025, 0.006, 0.6314], ["Si", 0.1627, 0.3375, 0.6294], ["Si", 0.3278, 0.6655, 0.6287], ["Si", 0.3331, 0.1692, 0.6288], ["Si", 0.4956, 0.4999, 0.6282], ["Si", 0.6644, 0.8327, 0.6299], ["Si", 0.4995, 0.0001, 0.629], ["Si", 0.6614, 0.3308, 0.628], ["Si", 0.8277, 0.6657, 0.6294], ["Si", 0.8287, 0.1645, 0.6301], ["C", 0.1634, 0.6686, 0.6145], ["C", 0.3335, 0.0016, 0.6146], ["C", 0.166, 0.1709, 0.6151], ["C", 0.3299, 0.5014, 0.6144], ["C", 0.497, 0.8319, 0.6153], ["C", 0.4979, 0.3345, 0.6142], ["C", 0.6639, 0.6676, 0.6146], ["C", 0.8324, 0.9999, 0.6159], ["C", 0.6641, 0.1654, 0.6146], ["C", 0.828, 0.5003, 0.6139], ["C", 0.9968, 0.8348, 0.6162], ["C", 0.9941, 0.3327, 0.6148], ["Si", 0.1664, 0.6673, 0.571], ["Si", 0.3337, 0.0003, 0.5713], ["Si", 0.1664, 0.1675, 0.5717], ["Si", 0.3327, 0.5002, 0.5711], ["Si", 0.4995, 0.8327, 0.5714], ["Si", 0.4995, 0.3334, 0.571], ["Si", 0.6665, 0.6672, 0.5713], ["Si", 0.8335, 0.9998, 0.572], ["Si", 0.6662, 0.1661, 0.5712], ["Si", 0.8321, 0.5001, 0.5708], ["Si", 0.9992, 0.8337, 0.5719], ["Si", 0.9985, 0.3324, 0.5713], ["C", 0.1667, 0.5, 0.5568], ["C", 0.3333, 0.8333, 0.5568], ["C", 0.1667, 1.0, 0.5568], ["C", 0.3333, 0.3333, 0.5568], ["C", 0.5, 0.6667, 0.5568], ["C", 0.5, 0.1667, 0.5568], ["C", 0.6667, 0.5, 0.5568], ["C", 0.8333, 0.8333, 0.5568], ["C", 0.6667, 1.0, 0.5568], ["C", 0.8333, 0.3333, 0.5568], ["C", 0.0, 0.6667, 0.5568], ["C", 0.0, 0.1667, 0.5568], ["Si", 0.1667, 0.5, 0.5133], ["Si", 0.3333, 0.8333, 0.5133], ["Si", 0.1667, 1.0, 0.5133], ["Si", 0.3333, 0.3333, 0.5133], ["Si", 0.5, 0.6667, 0.5133], ["Si", 0.5, 0.1667, 0.5133], ["Si", 0.6667, 0.5, 0.5133], ["Si", 0.8333, 0.8333, 0.5133], ["Si", 0.6667, 1.0, 0.5133], ["Si", 0.8333, 0.3333, 0.5133], ["Si", 0.0, 0.6667, 0.5133], ["Si", 0.0, 0.1667, 0.5133], ["C", 0.1667, 0.6667, 0.4989], ["C", 0.3333, 0.0, 0.4989], ["C", 0.1667, 0.1667, 0.4989], ["C", 0.3333, 0.5, 0.4989], ["C", 0.5, 0.8333, 0.4989], ["C", 0.5, 0.3333, 0.4989], ["C", 0.6667, 0.6667, 0.4989], ["C", 0.8333, 0.0, 0.4989], ["C", 0.6667, 0.1667, 0.4989], ["C", 0.8333, 0.5, 0.4989], ["C", 0.0, 0.8333, 0.4989], ["C", 0.0, 0.3333, 0.4989], ["Si", 0.1667, 0.6667, 0.4555], ["Si", 0.3333, 0.0, 0.4555], ["Si", 0.1667, 0.1667, 0.4555], ["Si", 0.3333, 0.5, 0.4555], ["Si", 0.5, 0.8333, 0.4555], ["Si", 0.5, 0.3333, 0.4555], ["Si", 0.6667, 0.6667, 0.4555], ["Si", 0.8333, 0.0, 0.4555], ["Si", 0.6667, 0.1667, 0.4555], ["Si", 0.8333, 0.5, 0.4555], ["Si", 0.0, 0.8333, 0.4555], ["Si", 0.0, 0.3333, 0.4555], ["C", 1.0, 0.5, 0.4412], ["C", 0.1667, 0.8333, 0.4412], ["C", 0.0, 0.0, 0.4412], ["C", 0.1667, 0.3333, 0.4412], ["C", 0.3333, 0.6667, 0.4412], ["C", 0.3333, 0.1667, 0.4412], ["C", 0.5, 0.5, 0.4412], ["C", 0.6667, 0.8333, 0.4412], ["C", 0.5, 1.0, 0.4412], ["C", 0.6667, 0.3333, 0.4412], ["C", 0.8333, 0.6667, 0.4412], ["C", 0.8333, 0.1667, 0.4412], ["Si", 1.0, 0.5, 0.3978], ["Si", 0.1667, 0.8333, 0.3978], ["Si", 0.0, 0.0, 0.3978], ["Si", 0.1667, 0.3333, 0.3978], ["Si", 0.3333, 0.6667, 0.3978], ["Si", 0.3333, 0.1667, 0.3978], ["Si", 0.5, 0.5, 0.3978], ["Si", 0.6667, 0.8333, 0.3978], ["Si", 0.5, 1.0, 0.3978], ["Si", 0.6667, 0.3333, 0.3978], ["Si", 0.8333, 0.6667, 0.3978], ["Si", 0.8333, 0.1667, 0.3978], ["C", 0.1667, 0.6667, 0.3833], ["C", 0.3333, 0.0, 0.3833], ["C", 0.1667, 0.1667, 0.3833], ["C", 0.3333, 0.5, 0.3833], ["C", 0.5, 0.8333, 0.3833], ["C", 0.5, 0.3333, 0.3833], ["C", 0.6667, 0.6667, 0.3833], ["C", 0.8333, 0.0, 0.3833], ["C", 0.6667, 0.1667, 0.3833], ["C", 0.8333, 0.5, 0.3833], ["C", 0.0, 0.8333, 0.3833], ["C", 0.0, 0.3333, 0.3833], ["H", 0.1667, 0.6667, 0.3587], ["H", 0.3333, 0.0, 0.3587], ["H", 0.1667, 0.1667, 0.3587], ["H", 0.3333, 0.5, 0.3587], ["H", 0.5, 0.8333, 0.3587], ["H", 0.5, 0.3333, 0.3587], ["H", 0.6667, 0.6667, 0.3587], ["H", 0.8333, 0.0, 0.3587], ["H", 0.6667, 0.1667, 0.3587], ["H", 0.8333, 0.5, 0.3587], ["H", 0.0, 0.8333, 0.3587], ["H", 0.0, 0.3333, 0.3587], ["Si", 0.0065, 0.5005, 0.0001], ["Si", 0.1698, 0.8291, 0.9981], ["Si", 0.0023, 0.9971, 0.9997], ["Si", 0.1651, 0.3284, 0.9996], ["Si", 0.3392, 0.6687, 0.9992], ["Si", 0.3352, 0.1665, 0.001], ["Si", 0.5046, 0.4993, 0.9991], ["Si", 0.6699, 0.8325, 0.0004], ["Si", 0.5028, 0.0001, 0.0005], ["Si", 0.669, 0.3302, 0.0004], ["Si", 0.8372, 0.6677, 0.999], ["Si", 0.8339, 0.1655, 0.001], ["C", 0.1711, 0.6657, 0.0144], ["C", 0.3341, 0.9988, 0.0135], ["C", 0.1679, 0.1648, 0.0145], ["C", 0.3352, 0.4978, 0.0124], ["C", 0.5039, 0.8333, 0.0146], ["C", 0.5023, 0.3329, 0.0144], ["C", 0.6691, 0.6656, 0.014], ["C", 0.8358, 0.9985, 0.0141], ["C", 0.6682, 0.1655, 0.0152], ["C", 0.8372, 0.5, 0.0131], ["C", 0.0035, 0.8314, 0.0136], ["C", 0.0022, 0.3328, 0.0147], ["Si", 0.1674, 0.6666, 0.0575], ["Si", 0.3329, 0.9994, 0.0574], ["Si", 0.1667, 0.1662, 0.0578], ["Si", 0.3335, 0.4995, 0.057], ["Si", 0.5007, 0.8333, 0.0578], ["Si", 0.5003, 0.3335, 0.0578], ["Si", 0.6671, 0.6665, 0.0575], ["Si", 0.8336, 0.9995, 0.0576], ["Si", 0.6668, 0.1664, 0.058], ["Si", 0.8344, 0.5003, 0.0572], ["Si", 0.0009, 0.8329, 0.0572], ["Si", 0.0005, 0.3335, 0.0578], ["C", 0.1667, 0.5, 0.0721], ["C", 0.3333, 0.8333, 0.0721], ["C", 0.1667, 1.0, 0.0721], ["C", 0.3333, 0.3333, 0.0721], ["C", 0.5, 0.6667, 0.0721], ["C", 0.5, 0.1667, 0.0721], ["C", 0.6667, 0.5, 0.0721], ["C", 0.8333, 0.8333, 0.0721], ["C", 0.6667, 1.0, 0.0721], ["C", 0.8333, 0.3333, 0.0721], ["C", 0.0, 0.6667, 0.0721], ["C", 0.0, 0.1667, 0.0721], ["Si", 0.1667, 0.5, 0.1156], ["Si", 0.3333, 0.8333, 0.1156], ["Si", 0.1667, 1.0, 0.1156], ["Si", 0.3333, 0.3333, 0.1156], ["Si", 0.5, 0.6667, 0.1156], ["Si", 0.5, 0.1667, 0.1156], ["Si", 0.6667, 0.5, 0.1156], ["Si", 0.8333, 0.8333, 0.1156], ["Si", 0.6667, 1.0, 0.1156], ["Si", 0.8333, 0.3333, 0.1156], ["Si", 0.0, 0.6667, 0.1156], ["Si", 0.0, 0.1667, 0.1156], ["C", 0.1667, 0.6667, 0.13], ["C", 0.3333, 0.0, 0.13], ["C", 0.1667, 0.1667, 0.13], ["C", 0.3333, 0.5, 0.13], ["C", 0.5, 0.8333, 0.13], ["C", 0.5, 0.3333, 0.13], ["C", 0.6667, 0.6667, 0.13], ["C", 0.8333, 0.0, 0.13], ["C", 0.6667, 0.1667, 0.13], ["C", 0.8333, 0.5, 0.13], ["C", 0.0, 0.8333, 0.13], ["C", 0.0, 0.3333, 0.13], ["Si", 0.1667, 0.6667, 0.1734], ["Si", 0.3333, 0.0, 0.1734], ["Si", 0.1667, 0.1667, 0.1734], ["Si", 0.3333, 0.5, 0.1734], ["Si", 0.5, 0.8333, 0.1734], ["Si", 0.5, 0.3333, 0.1734], ["Si", 0.6667, 0.6667, 0.1734], ["Si", 0.8333, 0.0, 0.1734], ["Si", 0.6667, 0.1667, 0.1734], ["Si", 0.8333, 0.5, 0.1734], ["Si", 0.0, 0.8333, 0.1734], ["Si", 0.0, 0.3333, 0.1734], ["C", 1.0, 0.5, 0.1877], ["C", 0.1667, 0.8333, 0.1877], ["C", 0.0, 0.0, 0.1877], ["C", 0.1667, 0.3333, 0.1877], ["C", 0.3333, 0.6667, 0.1877], ["C", 0.3333, 0.1667, 0.1877], ["C", 0.5, 0.5, 0.1877], ["C", 0.6667, 0.8333, 0.1877], ["C", 0.5, 1.0, 0.1877], ["C", 0.6667, 0.3333, 0.1877], ["C", 0.8333, 0.6667, 0.1877], ["C", 0.8333, 0.1667, 0.1877], ["Si", 1.0, 0.5, 0.2311], ["Si", 0.1667, 0.8333, 0.2311], ["Si", 0.0, 0.0, 0.2311], ["Si", 0.1667, 0.3333, 0.2311], ["Si", 0.3333, 0.6667, 0.2311], ["Si", 0.3333, 0.1667, 0.2311], ["Si", 0.5, 0.5, 0.2311], ["Si", 0.6667, 0.8333, 0.2311], ["Si", 0.5, 1.0, 0.2311], ["Si", 0.6667, 0.3333, 0.2311], ["Si", 0.8333, 0.6667, 0.2311], ["Si", 0.8333, 0.1667, 0.2311], ["C", 0.1667, 0.6667, 0.2456], ["C", 0.3333, 0.0, 0.2456], ["C", 0.1667, 0.1667, 0.2456], ["C", 0.3333, 0.5, 0.2456], ["C", 0.5, 0.8333, 0.2456], ["C", 0.5, 0.3333, 0.2456], ["C", 0.6667, 0.6667, 0.2456], ["C", 0.8333, 0.0, 0.2456], ["C", 0.6667, 0.1667, 0.2456], ["C", 0.8333, 0.5, 0.2456], ["C", 0.0, 0.8333, 0.2456], ["C", 0.0, 0.3333, 0.2456], ["H", 0.1667, 0.6667, 0.2702], ["H", 0.3333, 0.0, 0.2702], ["H", 0.1667, 0.1667, 0.2702], ["H", 0.3333, 0.5, 0.2702], ["H", 0.5, 0.8333, 0.2702], ["H", 0.5, 0.3333, 0.2702], ["H", 0.6667, 0.6667, 0.2702], ["H", 0.8333, 0.0, 0.2702], ["H", 0.6667, 0.1667, 0.2702], ["H", 0.8333, 0.5, 0.2702], ["H", 0.0, 0.8333, 0.2702], ["H", 0.0, 0.3333, 0.2702], ["Sn", 0.3278, 0.8416, 0.6918], ["O", 0.6915, 0.5333, 0.7199], ["Hf", 0.179, 0.0823, 0.8079], ["O", 0.3219, 0.2946, 0.9063], ["O", 0.8501, 0.3457, 0.9004], ["O", 0.7154, 0.8259, 0.784], ["Hf", 0.3042, 0.832, 0.8178], ["O", 0.3517, 0.6839, 0.9617], ["O", 0.6625, 0.3273, 0.6655], ["O", 0.645, 0.1432, 0.7269], ["Hf", 0.1052, 0.7905, 0.7536], ["Sn", 0.1575, 0.1442, 0.9361], ["O", 0.8572, 0.7445, 0.8832], ["O", 0.8347, 0.1728, 0.9638], ["Hf", 0.4712, 0.0462, 0.7528], ["Hf", 0.7969, 0.4727, 0.6929], ["O", 0.176, 0.8535, 0.6668], ["O", 0.045, 0.6549, 0.9021], ["O", 0.9207, 0.4223, 0.7201], ["Sn", 0.9348, 0.3002, 0.7537], ["O", 0.8381, 0.0107, 0.8587], ["Hf", 0.859, 0.5494, 0.8848], ["O", 0.1522, 0.013, 0.9012], ["Hf", 0.6932, 0.0145, 0.7007], ["O", 0.0243, 0.4989, 0.9617], ["O", 0.5057, 0.9888, 0.6675], ["Hf", 0.6705, 0.3262, 0.814], ["O", 0.6688, 0.4932, 0.9099], ["O", 0.4804, 0.8655, 0.8401], ["O", 0.1701, 0.6873, 0.7196], ["Hf", 0.7917, 0.7321, 0.8125], ["O", 0.3066, 0.9821, 0.7212], ["O", 0.3148, 0.2953, 0.7953], ["O", 0.2665, 0.2296, 0.7299], ["O", 0.9158, 0.758, 0.7731], ["O", 0.1257, 0.375, 0.7288], ["O", 0.2417, 0.958, 0.7805], ["O", 0.4865, 0.1637, 0.9039], ["O", 0.5868, 0.7336, 0.9067], ["O", 0.6671, 0.8243, 0.9617], ["Hf", 0.1259, 0.4933, 0.6941], ["O", 0.686, 0.0416, 0.9057], ["O", 0.3072, 0.6628, 0.6677], ["O", 0.8074, 0.6461, 0.6674], ["O", 0.155, 0.3619, 0.6662], ["O", 0.8139, 0.1496, 0.6677], ["Hf", 0.3465, 0.1447, 0.8731], ["O", 0.1593, 0.4732, 0.9112], ["O", 0.9902, 0.8895, 0.8295], ["O", 0.5307, 0.1945, 0.7839], ["O", 0.0319, 0.9053, 0.7255], ["O", 0.6143, 0.6799, 0.8398], ["O", 0.9832, 0.5074, 0.6649], ["Hf", 0.8923, 0.9288, 0.7522], ["Sn", 0.8016, 0.1679, 0.8711], ["O", 0.1053, 0.3871, 0.7849], ["O", 0.1433, 0.3055, 0.9617], ["O", 0.6607, 0.5166, 0.8036], ["Hf", 0.2844, 0.391, 0.7562], ["O", 0.5074, 0.9986, 0.9634], ["O", 0.2044, 0.645, 0.8406], ["Hf", 0.5185, 0.3129, 0.9334], ["O", 0.4407, 0.5751, 0.7285], ["Hf", 0.9663, 0.3197, 0.9345], ["Sn", 0.6863, 0.6656, 0.9345], ["O", 0.701, 0.8293, 0.7254], ["O", 0.0246, 0.0244, 0.6686], ["O", 0.1706, 0.1676, 0.8515], ["O", 0.8623, 0.1007, 0.7357], ["O", 0.3778, 0.7856, 0.9035], ["Hf", 0.1761, 0.3509, 0.8785], ["O", 0.6588, 0.3207, 0.9632], ["O", 0.489, 0.3137, 0.8445], ["O", 0.0114, 0.3315, 0.8516], ["O", 0.8706, 0.5088, 0.8398], ["O", 0.8373, 0.6738, 0.9612], ["O", 0.019, 0.183, 0.9073], ["O", 0.0056, 0.9955, 0.9622], ["Hf", 0.5534, 0.8946, 0.9324], ["O", 0.336, 0.1809, 0.9624], ["O", 0.1747, 0.8106, 0.9611], ["O", 0.0295, 0.0739, 0.7811], ["Hf", 0.1951, 0.6753, 0.9311], ["O", 0.4927, 0.5053, 0.6654], ["O", 0.2851, 0.9922, 0.8399], ["Hf", 0.5251, 0.7513, 0.7592], ["Hf", 0.0409, 0.4893, 0.8174], ["O", 0.1203, 0.6728, 0.7881], ["O", 0.4853, 0.8646, 0.7217], ["Hf", 0.4654, 0.4703, 0.8222], ["O", 0.5209, 0.4988, 0.9605], ["O", 0.4426, 0.8715, 0.7788], ["O", 0.8462, 0.357, 0.7881], ["O", 0.3361, 0.1678, 0.6659], ["O", 0.6761, 0.1928, 0.8431], ["O", 0.3572, 0.5071, 0.8581], ["Hf", 0.6144, 0.6391, 0.6971], ["Hf", 0.1917, 0.0757, 0.6985], ["O", 0.4198, 0.5743, 0.7865], ["Sn", 0.4818, 0.7254, 0.8676], ["Hf", 0.9763, 0.9537, 0.872], ["O", 0.6592, 0.8273, 0.6681]]}, "definitions": "The barrier for holes is the channel's valence edge less the insulator's, and that for electrons is the insulator's conduction edge less the channel's. By our own rule, the glass's valence edge passes over one filled level for every 20 anions, which in oxides usually puts it 0.2 to 0.7 eV under the highest, and with nitrogen can put it further. Its conduction edge passes over up to as many empty levels that are spread over fewer than ten atoms.", "run_times": ["r²SCAN and HSE06 on the channel's crystal (8 atoms): 8 s on 16 vCPUs (Intel Xeon).", "melt, quench and vibrations of the glass with PET-MAD, 6 runs (105 atoms): 1,996 to 2,386 s each on 4 vCPUs (AMD EPYC).", "r²SCAN relaxation of the glass in the DFT code, 6 runs (105 atoms): 234 to 1,373 s each on 16 vCPUs (Intel Xeon).", "levels of the glass in the DFT code, once with HSE06 and twice with dielectric-dependent PBE0, 6 runs (105 atoms): 673 to 1,485 s each on 16 vCPUs (Intel Xeon).", "melt and quench of the insulator on the channel with PET-MAD, 10 runs (270 atoms): 1,132 to 1,553 s each on 16 vCPUs (AMD EPYC, Intel Xeon).", "r²SCAN relaxation of the stack in the DFT code, 10 runs (366 atoms): 255 to 755 s each on 16 vCPUs (Intel Xeon)."]}